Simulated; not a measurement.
{"formula": "LaY2ScSe6", "space_group": "R3", "property": "surface energy and band edges", "of": {"face": "(0 1 -1 2)", "terminations": ["2 Se, with La at 0.48 Å beneath it as cut", "Se, with Se at 0.27 Å and Y at 0.64 Å beneath it as cut"]}, "method": {"name": "r²SCAN+rVV10 on a slab, with HSE06 for the band edges that are marked so", "program": "dft", "known_error": "In our tests on ten faces, ionisation energies were on average 0.4 eV off in HSE06 and 0.8 in r²SCAN, and up to 1.1 and 1.7 too low (MgO), and seven faces' affinities 0.3 and 0.4 eV off on average, and up to 0.9 and 1.2; the surface energy is untested."}, "notes": ["The cut breaks 3.7 Y–Se (2.79 to 2.83 Å), 1.8 La–Se (2.93 Å) and 1.8 Sc–Se (2.72 Å) bonds per nm², for the two new faces together.", "The slab's two sides differ, so its energy and stress are their means, and any pair of numbers is in the order of the terminations.", "The slab is bare and stoichiometric. A learned potential (PET-OMat) chose its cut and starting positions, from which r²SCAN+rVV10 relaxed it, with its middle held. A reconstruction may have been missed.", "The remaining notes are on the crystal's structure and ground state.", "The gap in r²SCAN+rVV10 is typically 20 to 30% too narrow, by our tests."], "values": {"mean_surface_energy_J_per_m2": 0.6, "ionisation_energy_eV": [5.5, 5.7], "electron_affinity_eV": [3.3, 3.5], "ionisation_energy_hse06_eV": [5.73, 5.94], "electron_affinity_hse06_eV": [3.01, 3.22], "mean_tensile_surface_stress_averaged_over_directions_N_per_m": 0.3, "outer_atoms_move_out_from_slab_middle_A": [{"Se": {"least": -0.07, "greatest": 0.04}}, {"Se": -0.07}]}, "structure": {"cell": {"a": 7.167, "c": 19.195}, "sites": [["La", "3a", 0, 0, 0], ["Y", "3a", 0, 0, 0.2009], ["Y", "3a", 0, 0, 0.7089], ["Sc", "3a", 0, 0, 0.5116], ["Se", "9b", 0.0081, 0.3584, 0.7744], ["Se", "9b", 0.055, 0.6898, 0.2715]], "relaxed_in": "r²SCAN+rVV10", "starting_structure": "a calculated one from the Alexandria database", "slab": {"atoms": 40, "thickness_A": 20.8, "surface_cell": {"a": 7.17, "b": 7.62, "gamma": 90.0}}}, "ground_state": {"method": "r²SCAN+rVV10", "program": "dft", "energy_above_hull_meV_per_atom": 90, "magnetic_order": "none"}, "run_times": {"this_property": ["The learned potential PET-OMat, first guess at the structure, which DFT may not use (10 atoms): 10 s on 4 vCPUs (AMD EPYC).", "The learned potential PET-OMat, screening and relaxations of candidate slabs, 2 runs (at most 128 atoms): 86 s (1 face) and 4.9 min (14 faces) on 16 vCPUs (AMD EPYC).", "r²SCAN+rVV10 single point, 6 runs (cell with vacuum): from 14 s (30 atoms, 4 k-points) to 45 s (40 atoms, 9 k-points) on 16 vCPUs (Intel Xeon), summing to 2.7 min.", "r²SCAN+rVV10 single point, 4 runs: from 18 s (20 atoms, 4 k-points, cell with vacuum) to 44 s (20 atoms, 9 k-points, cell with vacuum) on 4 vCPUs (Intel Xeon), summing to 1.8 min.", "r²SCAN+rVV10 relaxation in a fixed cell, 4 runs (9 k-points, cell with vacuum): from 19 s (20 atoms, 5 steps) to 96 s (40 atoms, 5 steps) on 16 vCPUs (Intel Xeon), summing to 3.2 min.", "r²SCAN+rVV10 single point with band energies, 2 runs (9 k-points, cell with vacuum): 40 s (30 atoms, bands at 8 k-points) and 97 s (40 atoms, bands at 20 k-points) on 16 vCPUs (Intel Xeon).", "r²SCAN+rVV10 single point with band energies, 2 runs (10 atoms, bands at 1 k-point): 10 s (3×3×3 k-mesh) and 13 s (50 k-points) on 4 vCPUs (Intel Xeon).", "HSE06 single point with band energies (10 atoms, 50 k-points, bands at 3 k-points): 51 s on 16 vCPUs (Intel Xeon).", "HSE06 single point, 2 runs (4 k-points, cell with vacuum): 30 s (20 atoms) and 77 s (30 atoms) on 16 vCPUs (Intel Xeon).", "Together these used 4.7 vCPU-hours.", "These runs were for 2 cuts of its faces together."]}}